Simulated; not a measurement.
{"formula": "Cu2Cd0.75Mg0.25SiSe4", "space_group": "Pmn2_1", "property": "random alloy", "of": {"alloy": "Cu2Cd1-xMgxSiSe4", "x": 0.25}, "method": {"name": "r²SCAN on a special quasirandom cell of 96 atoms, at 0 K and without the entropy of mixing; the gap is HSE06's without spin–orbit coupling, self-consistent on one k-point, plus what a dense mesh adds in the end members, and with degenerate band edges averaged", "program": "The DFT code, and icet 4.0 for the arrangement", "known_error": "In our tests on 80 compounds of Cu or Ag, HSE06 missed the measured gap by 0.35 eV on average, and was usually too narrow."}, "notes": ["The gap with spin–orbit coupling is HSE06's, less the 0.02 eV that the coupling takes from the end members' gaps in r²SCAN, in proportion.", "In our tests two codes' mixing energies differed by up to 1.3 meV per atom, which here would be 0.06 eV in the interaction parameter.", "The cell holds only 3 Mg atoms, so it is a rough stand-in for a random alloy, above all for the bowing.", "The distances are means over each shared site's 4 nearest atoms.", "The formation energy is relative to fcc Cu, hcp Cd, hcp Mg, diamond Si and trigonal Se."], "structure": {"cell": {"a": 8.002, "b": 6.8, "c": 6.557}, "sites": [["Cu", "4b", 0.2519, 0.1758, 0], [{"Cd": 0.75, "Mg": 0.25}, "2a", 0, 0.6522, 0.0065], ["Si", "2a", 0, 0.3225, 0.5076], ["Se", "2a", 0, 0.2952, 0.1573], ["Se", "2a", 0, 0.6476, 0.6034], ["Se", "4b", 0.2286, 0.1577, 0.6343]], "relaxed_in": "r²SCAN", "starting_structure": "one between the relaxed Cu2CdSiSe4 and Cu2MgSiSe4, both begun in the structure of Cu2CdSiSe4, which is a calculated one from the Materials Project"}, "values": {"band_gap_eV": 1.69, "band_gap_with_spin_orbit_eV": 1.67, "gap_type": "direct", "valence_top_at": "Γ", "conduction_bottom_at": "Γ", "bowing_at_this_x_eV": 0.08, "end_members_gaps_in_this_structure_eV": {"Cu2CdSiSe4": 1.57, "Cu2MgSiSe4": 2.1}, "mixing_energy_meV_per_atom": 0.2, "interaction_parameter_eV_per_shared_site": 0.01, "formation_energy_eV_per_atom": -0.516, "density_g_per_cm3": 5.23, "volume_Å3_per_atom": 22.3, "volume_above_vegards_law_percent": 0.0, "mean_nearest_neighbour_distances_Å": {"Cd–Se": 2.66, "Mg–Se": 2.6}}, "ground_state": {"method": "r²SCAN", "program": "dft", "energy_above_hull_meV_per_atom": 4}, "notes_on_the_results": {"notes": ["Among measured and predicted phases the hull is of Cu2CdSiSe4 (Pmn2_1), Cu3SiSe4 (I-42m), Mg2SiSe4 (Pnma) and Cu, and lies 4 meV per atom below the end members in this structure, from which the mixing energy is taken.", "The structure is the supercell's average, in Cu2CdSiSe4's symmetry, and the atoms lie up to 0.07 Å from its sites. A learned potential took the relaxation's first steps, and DFT finished it."]}, "run_times": {"this_property": ["r²SCAN single point, 3 runs (16 atoms): from 34 s (120 k-points) to 53 s (128 k-points) on 4 vCPUs (AMD EPYC), summing to 2.1 min.", "r²SCAN relaxation (16 atoms, 54 k-points, 5 steps): 16 s on 16 vCPUs (AMD EPYC).", "r²SCAN single point with band energies (16 atoms, 72 k-points, bands at 93 k-points): 30 s on 16 vCPUs (AMD EPYC).", "r²SCAN single point with band energies (16 atoms, 72 k-points, bands at 4 k-points): 37 s on 4 vCPUs (AMD EPYC).", "The learned potential PET-MAD, first guess at the structure, which DFT may not use (16 atoms): 10 s on 4 vCPUs (AMD EPYC).", "r²SCAN single point, 4 runs (16 atoms): from 29 s (48 k-points) to 40 s (120 k-points) on 4 vCPUs (AMD EPYC), summing to 2.3 min.", "r²SCAN relaxation (16 atoms, 36 k-points, 4 steps): 24 s on 4 vCPUs (AMD EPYC).", "r²SCAN relaxation (96 atoms, 2×2×2 k-mesh, 4 steps): 2.5 min on 16 vCPUs (AMD EPYC).", "r²SCAN single point with band energies, 2 runs: 15 s (16 atoms, 36 k-points, bands at 66 k-points) and 36 s (96 atoms, 1 k-point, bands at 2 k-points) on 16 vCPUs (AMD EPYC).", "r²SCAN single point with band energies, 3 runs (16 atoms): from 13 s (6 k-points, bands at 3 k-points) to 17 s (36 k-points, bands at 4 k-points) on 4 vCPUs (AMD EPYC), summing to 43 s.", "The learned potential PET-MAD, relaxations of the shaken end members, with the choice of their supercell (96 atoms): 62 s on 4 vCPUs (AMD EPYC).", "HSE06 single point with band energies, 4 runs (16 atoms, bands at 3 k-points): from 34 s (6 k-points) to 70 s (54 k-points) on 16 vCPUs (AMD EPYC), summing to 3.2 min.", "icet and the learned potential PET-MAD, search for a special quasirandom structure, and its relaxation to start DFT from (96 atoms): 38 s on 4 vCPUs (AMD EPYC).", "r²SCAN+SOC single point with band energies, 2 runs (16 atoms, 6 k-points, bands at 3 k-points): 38 to 39 s each on 4 vCPUs (AMD EPYC).", "HSE06 single point with unfolded bands (96 atoms, 1 k-point, bands at 2 k-points): 27 min on 32 vCPUs (AMD EPYC).", "Together these used 17 vCPU-hours.", "Its runs, timed or not, include those on its pure end members."]}}